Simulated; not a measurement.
{"formula": "PbMgO3", "space_group": "R3c", "property": "effective masses", "method": {"name": "r²SCAN without spin–orbit coupling or phonons, as the bare bands' conductivity masses, averaged over each edge's carriers at 300 K", "program": "Our DFT code and BoltzTraP2 26.3.1", "known_error": "In our tests against HSE06 with spin–orbit coupling, r²SCAN's mean masses were 8% off for the electrons of 12 semiconductors and 13% off for the holes of nine, which were mostly too light."}, "notes": ["A carrier's mass is the harmonic mean over directions.", "The distance to the next band is the least at one k-point, among the states within 0.1 eV of the edge.", "Coordinates of k are in the reciprocal axes of the conventional cell.", "The remaining notes are on the crystal's structure and ground state.", "The gap in r²SCAN is typically 20 to 30% too narrow, by our tests."], "caution": "The crystal's structure or ground state is in some doubt; see the notes after the results.", "values": {"electron_mass_mₑ": 0.32, "electron_masses_by_direction_mₑ": {"in the ab plane": 0.31, "along c": 0.33}, "electron_density_of_states_mass_mₑ": 0.3, "effective_density_of_conduction_states_at_300_K_per_cm3": 4.2e+18, "conduction_bottom_at": "Γ", "distance_to_the_next_conduction_band_eV": 2.73, "hole_mass_mₑ": 2.9, "hole_masses_by_direction_mₑ": {"in the ab plane": 2.8, "along c": 3.3}, "hole_density_of_states_mass_mₑ": 11, "effective_density_of_valence_states_at_300_K_per_cm3": 8.9e+20, "valence_top_at": "near k = (0.17, 0.17, 0)", "distance_to_the_next_valence_band_eV": 0.0}, "structure": {"cell": {"a": 5.397, "c": 14.343}, "sites": [["Pb", "6a", 0, 0, 0], ["Mg", "6a", 0, 0, 0.2129], ["O", "18b", 0.0463, 0.3593, 0.2786]], "relaxed_in": "r²SCAN", "starting_structure": "a calculated one, made by putting other elements into a structure from the Materials Project or the Crystallography Open Database and relaxing it with the learned potential PET-OMat"}, "ground_state": {"method": "r²SCAN", "program": "our DFT code", "energy_above_hull_meV_per_atom": 0, "magnetic_order": "none"}, "notes_on_the_results": {"notes": ["The remaining notes are on the crystal's structure and ground state.", "Only estimates put some other structures of this formula higher, so one may still be lower. They rest partly on a stored DFT result in VASP's r²SCAN, shifted by a fit to the scale of our DFT code's r²SCAN, and partly on structures that a learned potential relaxed, and DFT didn't."]}, "run_times": {"this_property": ["Our DFT code, r²SCAN single point with band energies, 3 runs (10 atoms, 108 k-points): from 10 s (bands at 1 k-point) to 24 s (bands at 99 k-points) on 4 vCPUs (Intel Xeon), summing to 48 s.", "Our DFT code, r²SCAN single point with band energies, 4 runs (10 atoms, 108 k-points): from 6 s (bands at 320 k-points) to 12 s (bands at 280 k-points) on 16 vCPUs, summing to 36 s.", "BoltzTraP2, band interpolation and Boltzmann transport (10 atoms, 8 bands, 648 irreducible k-points): 44 s on 4 vCPUs (AMD EPYC).", "Together these used 16 vCPU-minutes."]}}